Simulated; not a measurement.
{"formula": "BiAsO4", "space_group": "P2_1/c", "property": "orbital make-up of the electronic states", "method": {"name": "r²SCAN, with Löwdin's projections of the states", "program": "our DFT code", "known_error": "In our tests on 61 crystals, our DFT code and VASP agreed within 0.05 eV on a centre and 1 point on a share nine times in ten, but another choice of orbitals often changes a share by 10 to 60% of itself, and typically moves a centre by 0.1 eV, or by 0.3 for an early metal's d and 0.7 for a metal's p."}, "notes": ["Our DFT code projects the states on free atoms' orbitals, made orthogonal by Löwdin's method, and our own script averages over energy, so counts and shares are approximate.", "A shell's centre is the mean energy of the middle 80% of its filled states, over all its element's atoms, and its marks are the means around their 10% and 90% points. Its count includes its share of the bonds, so a formally empty shell has one too.", "What a shell has below the lowest energy that is counted, as in the 2s bands of N, O and F, is left out, so its count can be short.", "Energies are from the valence-band top, and states are counted down to −12 eV, or −17 for Bi 6s and As 4s. A shell may have gaps between its marks, so its centre is a mean and needn't be a level. Weight in a distant band can pull a mark far out, and the centre too.", "The shares of the highest filled and the lowest empty state are means over any states that are degenerate with them. Those within 0.3 eV can differ, since a flatter band nearby can outweigh that state.", "The rest of the states lies in shells that aren't named, such as most elements' outer s, or in no orbital, as between the atoms.", "These states are calculated without spin–orbit coupling, which would split Bi 6p.", "The remaining notes are on the crystal's structure and ground state.", "With spin–orbit coupling a gap in r²SCAN is usually too narrow, so it needn't be nearer the real one than the gap without."], "structure": {"cell": {"a": 6.744, "b": 7.206, "c": 8.301, "beta": 126.66}, "sites": [["Bi", "4e", 0.1971, 0.1323, 0.2824], ["As", "4e", 0.3137, 0.6636, 0.202], ["O", "4e", 0.1347, 0.6433, 0.6124], ["O", "4e", 0.1629, 0.5035, 0.2372], ["O", "4e", 0.3599, 0.6018, 0.0267], ["O", "4e", 0.3878, 0.2076, 0.1084]], "relaxed_in": "r²SCAN", "starting_structure": "a measured one from the Crystallography Open Database"}, "values": {"filled_shells": {"Bi 6s": {"electrons_per_atom": 1.9, "centre_eV": -7.81, "lower_mark_eV": -9.9, "upper_mark_eV": -0.7}, "Bi 6p": {"electrons_per_atom": 1.2, "centre_eV": -3.76, "lower_mark_eV": -6.3, "upper_mark_eV": -1.7}, "As 4s": {"electrons_per_atom": 0.5, "centre_eV": -8.25, "lower_mark_eV": -9.9, "upper_mark_eV": -6.5}, "As 4p": {"electrons_per_atom": 1.2, "centre_eV": -4.61, "lower_mark_eV": -5.7, "upper_mark_eV": -2.6}, "O 2p": {"electrons_per_atom": 5.0, "centre_eV": -2.44, "lower_mark_eV": -6.1, "upper_mark_eV": -0.6}}, "shares_within_0.3_eV_of_the_valence_band_top_percent": {"O 2p": 82, "Bi 6s": 14, "Bi 6p": 2, "As 4p": 1, "the rest": 2}, "shares_within_0.3_eV_of_the_conduction_band_bottom_percent": {"Bi 6p": 60, "O 2p": 12, "As 4s": 8, "As 4p": 3, "Bi 6s": 1, "the rest": 17}, "shares_of_the_highest_filled_state_percent": {"O 2p": 85, "Bi 6s": 11, "Bi 6p": 3, "the rest": 1}, "shares_of_the_lowest_empty_state_percent": {"Bi 6p": 62, "O 2p": 9, "As 4s": 7, "As 4p": 3, "the rest": 19}}, "ground_state": {"method": "r²SCAN", "program": "our DFT code", "energy_above_hull_meV_per_atom": 0, "magnetic_order": "none"}, "notes_on_the_results": {"notes": ["The remaining notes are on the crystal's structure and ground state.", "Without spin–orbit coupling, a wide gap in r²SCAN of an oxide of Bi is typically within about 10% of the measured edge of absorption."]}, "run_times": {"this_property": ["Our DFT code, r²SCAN single point with density of states (24 atoms, 4×4×4 k-mesh, 648-point k-mesh for the density of states): 43 s on 16 vCPUs (AMD EPYC)."]}}